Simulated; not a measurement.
{"material": "amorphous Sn₇₁Si₂₉ oxide", "nominal_atomic_percent": {"O": 66.67, "Si": 9.67, "Sn": 23.67}, "how_its_cells_were_made": "The learned potential PET-MAD-S 1.6 cooled 6 melts of about 102 atoms (starting temperature 3600 to 3800 K) at 80 to 84 K/ps, with its pressure corrected to DFT's, to 45% of their starting temperature, and then to 300 K in a few ps. VASP, in r²SCAN+rVV10 without spin, then relaxed each glass's atoms and volume at 0 K. Springs kept the hot anions from pairing. So fast a quench leaves more disorder than a real glass has, and the composition may really crystallise or unmix.", "cell": "Number 6 of 6. One cell's values scatter about the glass's.", "atoms_in_the_cell": {"O": 68, "Si": 10, "Sn": 24}, "structure": {"method": "A learned potential's quench, last relaxed in r²SCAN+rVV10 by our DFT code.", "cubic_cell_side_angstrom": 11.171, "positions_angstrom": {"O": [[8.39, 5.11, 1.51], [0.96, 4.93, 0.27], [1.09, 0.56, 4.55], [5.85, 3.63, 9.85], [2.78, 0.56, 2.36], [5.73, 4.29, 1.24], [3.9, 7.81, 10.93], [4.7, 8.2, 2.14], [4.33, 10.24, 6.95], [0.64, 7.8, 0.81], [1.83, 6.4, 4.09], [1.84, 4.36, 8.79], [8.6, 1.49, 5.98], [3.02, 3.51, 2.18], [8.51, 9.01, 1.3], [5.64, 10.77, 1.51], [1.59, 6.06, 6.82], [3.34, 1.46, 6.15], [6.86, 8.35, 6.65], [5.08, 7.36, 8.41], [10.48, 5.43, 5.18], [9.41, 6.82, 10.59], [5.95, 5.77, 6.39], [10.08, 3.62, 10.78], [7.57, 6.33, 8.27], [7.78, 1.28, 3.11], [2.77, 6.3, 1.74], [8.39, 2.17, 8.43], [4.88, 1.9, 3.57], [4.32, 4.2, 4.94], [1.2, 8.79, 5.56], [1.35, 6.96, 9.28], [10.5, 10.83, 6.96], [9.54, 3.46, 4.15], [4.27, 10.44, 3.97], [4.9, 5.9, 2.98], [3.21, 10.98, 11.15], [2.22, 8.99, 2.58], [0.93, 1.63, 0.39], [4.24, 4.1, 7.46], [2.8, 2.68, 10.28], [6.46, 3.1, 6.2], [10.95, 1.9, 9.07], [5.13, 1.35, 8.13], [6.77, 9.47, 3.83], [6.27, 0.27, 5.46], [0.95, 10.54, 10.01], [4.33, 7.89, 5.24], [11.04, 3.03, 6.38], [10.01, 7.79, 6.89], [3.73, 5.4, 10.69], [8.77, 8.72, 9.07], [7.69, 10.82, 7.92], [10.67, 5.32, 8.4], [5.98, 9.23, 10.06], [2.71, 0.52, 8.51], [0.38, 10.43, 1.37], [10.8, 5.5, 2.46], [9.77, 0.39, 11.0], [4.97, 1.97, 0.61], [9.2, 9.77, 5.01], [7.52, 2.42, 0.33], [10.77, 8.84, 3.2], [3.32, 9.29, 9.14], [8.48, 7.04, 4.08], [7.04, 4.22, 3.79], [1.05, 3.61, 4.08], [6.65, 6.76, 0.07]], "Si": [[1.09, 5.71, 8.28], [6.34, 6.94, 7.43], [10.94, 3.84, 5.01], [3.9, 0.56, 7.38], [0.19, 0.15, 0.06], [6.06, 3.06, 0.18], [2.55, 10.59, 9.68], [4.65, 8.44, 9.57], [0.68, 8.95, 1.95], [5.25, 4.3, 6.24]], "Sn": [[8.76, 9.46, 7.07], [2.11, 6.72, 11.06], [7.66, 8.37, 10.81], [8.58, 8.81, 3.26], [0.48, 7.0, 5.55], [3.99, 3.99, 9.33], [3.06, 1.83, 0.89], [10.07, 5.4, 0.58], [0.01, 10.23, 5.06], [8.82, 5.28, 3.39], [5.45, 9.48, 5.51], [0.83, 3.22, 10.14], [5.0, 6.35, 0.98], [1.57, 4.9, 2.65], [5.0, 3.9, 3.12], [8.98, 2.02, 10.3], [3.08, 0.91, 4.31], [6.15, 0.22, 3.29], [6.85, 1.26, 7.2], [7.76, 2.56, 4.57], [9.43, 6.83, 8.6], [3.87, 9.99, 1.74], [3.53, 7.36, 3.56], [10.09, 1.6, 7.32]]}}, "density": {"method": "The volume that VASP's r²SCAN+rVV10 gave after the learned potential's quench.", "known_error": "It was 4% from the measured density (root mean square) in 45 oxide glasses and dense films.", "g_per_cm3": 5.02}, "thermal_conductivity": {"method": "Calculated by the harmonic theory of Allen and Feldman, in r²SCAN+rVV10 without spin, by our plane-wave PAW DFT code. That relaxed the cell's atoms again at its volume, to 0.003 eV/Å, and found its force constants by perturbation theory, at 500 eV and Γ. They were interpolated to 4×4×4 wavevectors, with the long-ranged forces of the Born charges. A mode's diffusivity sums its couplings to the others by the heat flux, and we gave that sum's delta function a Gaussian's standard deviation of 1.2 meV, which is four spacings of the lower half of the modes. The modes have Bose–Einstein statistics, and the structure is frozen at every temperature. Anharmonicity, the long free paths of sound waves, any electrons' heat and a film's interfaces are left out.", "known_error": "It usually reads low, and it failed its check on films. For about 55 bulk oxide glasses at room temperature, it gave a median 0.8 of the measured value, and 0.65 to 1.1 for eight in ten. About a quarter of those were measured as diffusivities, which we multiplied by our own heat capacities. For 19 oxide and nitride films the median was 0.8 too, but that range was 0.5 to 1.6, and it predicted the changes between one laboratory's films no better than assuming none. In–Zn and In–Ga–Zn oxides read 0.45 to 0.75, and no oxide of Hf or Zr could be checked. Other temperatures are nearly unchecked, and the cold values can be much lower still, as Si₃N₄'s was at 100 K.", "at_300_k_w_per_m_k": 0.561, "along_x_y_and_z_at_300_k_w_per_m_k": [0.533, 0.566, 0.583], "by_temperature_w_per_m_k": {"100 K": 0.333, "150 K": 0.426, "200 K": 0.487, "250 K": 0.53, "300 K": 0.561, "400 K": 0.6, "500 K": 0.623, "600 K": 0.637}}, "dielectric_response": {"method": "Perturbation theory in r²SCAN+rVV10 by our DFT code, on a shifted 2×2×2 mesh, with the ions' part from the harmonic modes at Γ. One soft mode can dominate that part in a cell.", "known_error": "These weren't themselves checked against measurements. In 356 oxide cells both constants were a median 2% above those of a method in VASP, whose static constant erred by about 25% against measured oxides. That one was 1.6 to 1.8 times too high for five of nine films with much La or Zr, and only 0.4 to 0.6 of the four highest measured constants, those of Nb₂O₅, SrTa₂O₆, LaLuO₃ and a bismuth borate.", "electronic_dielectric_constant": 3.43, "static_dielectric_constant": 9.99, "mean_born_charges_e": {"O": -1.87, "Si": 3.38, "Sn": 3.88}}, "run_times": ["r²SCAN+rVV10 relaxation, perturbation theory with a field and Allen–Feldman sums in our DFT code (102 atoms): 651 s on 16 vCPUs (AMD EPYC)."]}